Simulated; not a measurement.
{"formula": "CdZn3Se4", "space_group": "P-4m2", "property": "relaxed structure and formation energy", "method": {"name": "r²SCAN+rVV10", "program": "dft", "known_error": "On compounds with a large volume per atom in our tests, it missed measured formation enthalpies by 0.06 eV per atom and volumes by 1.7% on average. Its competing phases and elements may have used one too. Put on one zero, their energies agreed within 0.13 meV per atom in nine of ten, but about one magnetic run in fifty ended in another state."}, "notes": ["A learned potential took the relaxation's first steps, and DFT finished it. No distortion of lower symmetry was looked for, except any that an order of spins or orbitals brings, so the crystal may be unstable against one.", "The hull is built from a list of measured and predicted phases of these elements, in the same method. Most of those were relaxed by a learned potential and then loosely by DFT, which in a few left the potential's cell as it was.", "A label such as Zn1 counts that element's sites, in the structure's order.", "The formation energy is relative to hcp Cd, hcp Zn and trigonal Se.", "The gap in r²SCAN+rVV10 is typically 20 to 30% too narrow, by our tests."], "structure": {"cell": {"a": 4.051, "c": 11.604}, "sites": [["Cd", "1a", 0, 0, 0], ["Zn", "1d", 0, 0, 0.5], ["Zn", "2f", 0.5, 0.5, 0.2616], ["Se", "2g", 0, 0.5, 0.1432], ["Se", "2g", 0, 0.5, 0.6192]], "relaxed_in": "r²SCAN+rVV10", "before_relaxation": {"source": "a calculated one from the Alexandria database", "space_group": "P-4m2", "cell": {"a": 4.123, "c": 11.777}, "sites": [["Cd", "1a", 0, 0, 0], ["Zn", "1d", 0, 0, 0.5], ["Zn", "2f", 0.5, 0.5, 0.2613], ["Se", "2g", 0, 0.5, 0.1428], ["Se", "2g", 0, 0.5, 0.6193]]}}, "values": {"formation_energy_eV_per_atom": -0.793, "energy_above_hull_meV_per_atom": 10, "cohesive_energy_eV_per_atom": 2.94, "band_gap_eV": 1.54, "gap_is_direct": true, "least_direct_gap_eV": 1.54, "density_g_per_cm3": 5.44, "volume_Å3_per_atom": 23.81, "magnetic_order": "none", "dimensions_of_bonding": 3, "is_polar": false, "nearest_neighbours_Å": {"Zn–Se": 2.45, "Cd–Se": 2.62}, "neighbours": {"Cd": "4 Se at 2.62 Å [CdSe₄ tetrahedron, angles 101 to 114°]", "Zn1": "4 Se at 2.45 Å [ZnSe₄ tetrahedron]", "Zn2": "4 Se at 2.45 Å [ZnSe₄ tetrahedron]", "Se1": "2 Zn at 2.45 Å and 2 Cd at 2.62 Å", "Se2": "4 Zn at 2.45 Å"}, "shortest_distances_of_other_pairs_Å": {"Zn–Zn": 3.98}, "lowest_mixture_of_other_formulas": [{"formula": "ZnSe", "space_group": "F-43m", "share_of_atoms": 0.75, "formation_energy_eV_per_atom": -0.828, "structure_is_from": "the Materials Project"}, {"formula": "CdSe", "space_group": "P6_3mc", "share_of_atoms": 0.25, "formation_energy_eV_per_atom": -0.726, "structure_is_from": "the Materials Project"}], "energy_above_that_mixture_meV_per_atom": 10}, "measured": ["Measured on Zn3CdSe4 (alloy, F-43m): band gap 2.46 eV (film, 15 K, photoluminescence)."], "notes_on_the_results": {"notes": ["Through its 4 Se, Cd shares corners with 4 Cd (Cd–Se–Cd 101°) and 8 Zn. Through its 4 Se, Zn1 shares corners with 12 Zn (Zn–Se–Zn 109 to 111°). Through its 4 Se, Zn2 shares corners with 4 Cd and 8 Zn (Zn–Se–Zn 109 to 112°).", "Another structure of this formula, one from the Materials Project in space group P-43m, lies 3 meV per atom above the crystal, which counts as a tie, and has nearly the same volume.", "No moments survive from a start with parallel spins.", "The band gap is direct, at Γ."]}, "run_times": {"relaxation_and_ground_state": ["The learned potential PET-MAD, first guess at the structure, which DFT may not use (8 atoms): 11 s on 4 vCPUs (AMD EPYC).", "r²SCAN+rVV10 single point, 2 runs (8 atoms): 13 s (196 k-points) and 14 s (50 k-points, spin-polarised) on 4 vCPUs (AMD EPYC).", "r²SCAN+rVV10 relaxation (8 atoms, 50 k-points, 5 steps): 14 s on 4 vCPUs (AMD EPYC).", "r²SCAN+rVV10 single point with band energies, 2 runs (8 atoms, 50 k-points): 8 s (bands at 3 k-points) and 16 s (bands at 58 k-points) on 4 vCPUs (AMD EPYC).", "Together these used 5.1 vCPU-minutes."]}}